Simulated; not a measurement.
{"material": "amorphous SiO₂/largely crystalline HfO₂ with an oxide layer of 50% Ag and 50% Sn", "family": "dipole layers between amorphous silica and largely crystalline hafnia", "design": {"dopant": "Ag", "codopant": "Sn", "share": 50}, "added_cations_1e14_per_cm2": {"Ag": 3.63, "Sn": 3.63}, "method": "Learned potentials made this structure. NEP89 quenched the two films, and PET-MAD relaxed them, and then, with every mass set to 25 u, melted the middle of the stack at 5000 K, held it at 3200 K for 4.5 ps, cooled it to 1400 K in 9 ps and then to 100 K, and relaxed it. r²SCAN at 500 eV (PAW, Γ point, dipole correction) then relaxed it for up to 12 steps, towards 0.12 eV/Å. Atoms tagged 0 stayed where the potentials put them, and those tagged 2 moved as one body. The undoped stacks' and crystalline oxides' values were calculated beforehand in the DFT code, with the same PAW files. A threshold shift is the vacuum step of a blank, which is the same stack with a layer of HfO₂, less this stack's.", "check_against_measurements": "This method missed its check: for six elements, differences between mean shifts were 0.32 V off, where 0.25 was allowed and predicting no change gives 0.44. That supports a large change's direction, and not its size. The other quantities are unchecked. No measured shift was compared for Ag. No measured shift was compared for Sn.", "limits": "There is no silicon channel, gate metal or fixed charge, and the layer was put at the interface by hand. The potentials have no explicit long-range electrostatics. PET-MAD's energies favour large dipoles more than r²SCAN's do, so it probably exaggerates differences between layers. The slab's free faces can set its gap. The melt's height is fixed by an assumed volume for each oxide, which the added thickness mostly repeats.", "note": "This is one small glass. Its step scatters from glass to glass by 0.6 to 1.2 V, depending on the layer, so only the mean of many is a prediction. A state's shares are as the DFT code divides it among the atoms, and another division would give other shares.", "zero_of_the_shifts": "The blank only adds HfO₂ to HfO₂, which should shift nothing, yet its vacuum step lies 0.26 ± 0.05 V from that of the stack with no layer, for an unknown cause. So the zero of these shifts is unsure by about that much, and those from the blank were mostly more negative than the measured ones.", "threshold_shift_of_all_cells_V": {"mean": -0.548, "standard_error": 0.089, "cells": 108, "mean_from_the_stack_with_no_layer": -0.274}, "left_out_of_the_mean_because": "the gap was under 0.2 eV", "r2SCAN": {"vacuum_step_hafnia_less_silica_eV": -1.86, "slab_gap_eV": 0.072, "highest_filled_state_shares": {"O": 0.44, "Si": 0.02, "Hf": 0.01, "Sn": 0.17, "Ag": 0.37}, "lowest_empty_state_shares": {"O": 0.6, "Si": 0.0, "Hf": 0.02, "Sn": 0.01, "Ag": 0.37}, "threshold_shift_V": 0.22, "largest_force_left_eV_per_angstrom": 0.087, "dopants": {"Ag": {"effective_coordination_number": 3.6, "oxygen_bond_angstrom": 2.337, "share_of_its_oxygens_on_Si": 0.53, "share_of_its_oxygens_on_Hf": 0.53}, "Sn": {"effective_coordination_number": 4.49, "oxygen_bond_angstrom": 2.032, "share_of_its_oxygens_on_Si": 0.39, "share_of_its_oxygens_on_Hf": 0.67}}, "Si_O_Si_bridges": 44, "oxygens_on_one_Si": 9, "O_O_bonds": 0}, "structure_from_the_learned_potentials": {"cell_angstrom": [10.5, 10.5, 29.0], "elements": "O O Si O Si O Si O O O O Si O Si O O Si O O O O O O Si O O O O Si O O O Si Si Si O O Si O O Si O Si O O Si Si O O Si O Si Si O Si Si O O O O O O O O O O O Si O O Si Si O O Hf Hf O O O Hf Hf O O O O Hf Hf O Hf O Hf Hf O O O O O O O Hf Hf O O O O O O O O O Hf Hf O O O Hf Hf O O Hf O Hf O O O O Hf O Hf Hf O Hf Hf O O O O O Hf O Hf O O O Sn O Ag O O O Ag O Ag Sn O O O Sn Sn O O Ag", "tags": "000011001110110101010000001100001000010110110011101011110100011001001010111221221112122122212111212211112111122112121222212221112221122212121221111111111111111111", "positions_angstrom": [[2.664, 7.051, 7.475], [5.564, 3.476, 7.947], [6.219, 0.589, 6.977], [2.446, 10.055, 8.887], [4.264, 4.285, 11.829], [9.963, 10.449, 13.692], [6.163, 3.412, 6.446], [1.375, 8.033, 5.443], [9.99, 8.033, 14.622], [6.72, 6.744, 10.04], [9.606, 8.371, 12.017], [8.824, 4.387, 7.264], [5.254, 5.579, 11.815], [9.656, 1.55, 13.669], [7.292, 1.156, 8.089], [0.496, 6.096, 11.74], [5.41, 6.345, 5.953], [4.082, 7.016, 9.862], [6.736, 7.254, 5.644], [9.35, 10.019, 9.094], [0.376, 8.959, 7.694], [8.032, 5.595, 7.944], [9.531, 3.603, 8.505], [0.558, 3.048, 8.527], [3.46, 4.846, 8.525], [6.916, 9.828, 6.242], [4.65, 3.209, 12.962], [8.86, 1.72, 10.291], [0.179, 8.973, 6.096], [4.008, 6.889, 5.259], [3.392, 2.081, 8.547], [5.607, 4.732, 5.629], [1.619, 5.607, 12.849], [7.649, 8.38, 6.434], [3.836, 6.4, 8.402], [9.908, 4.815, 6.124], [5.872, 1.86, 5.98], [10.439, 1.718, 10.81], [5.21, 6.528, 7.551], [0.868, 8.309, 10.129], [1.176, 3.192, 14.941], [7.77, 8.082, 8.045], [5.352, 6.899, 10.88], [9.278, 6.796, 9.91], [9.162, 8.438, 5.797], [3.307, 0.58, 7.924], [7.956, 6.81, 9.009], [0.654, 0.316, 10.457], [1.108, 4.435, 13.869], [0.934, 4.253, 6.018], [2.763, 4.849, 11.941], [4.21, 3.451, 8.811], [8.141, 0.512, 9.383], [7.089, 0.305, 16.28], [0.558, 9.638, 9.19], [9.311, 8.965, 13.503], [0.987, 2.714, 5.397], [4.569, 3.472, 10.408], [1.383, 4.032, 7.548], [1.86, 5.415, 5.385], [4.829, 0.07, 7.673], [0.869, 2.863, 10.08], [7.01, 10.354, 10.356], [2.594, 0.757, 6.47], [7.766, 3.491, 6.465], [7.534, 5.353, 17.726], [0.278, 0.039, 5.589], [2.464, 6.873, 5.855], [4.584, 1.218, 15.101], [0.528, 1.597, 7.778], [10.358, 7.373, 10.975], [1.073, 1.298, 6.248], [1.349, 9.839, 16.542], [9.955, 8.681, 18.163], [8.703, 5.23, 19.556], [2.504, 8.689, 23.321], [1.034, 8.692, 21.927], [6.672, 3.199, 15.991], [9.004, 8.7, 21.72], [2.506, 1.687, 23.32], [8.558, 8.628, 19.594], [7.657, 6.863, 19.963], [10.421, 1.697, 18.222], [1.358, 10.44, 23.741], [1.998, 5.49, 18.805], [2.505, 5.185, 23.318], [10.422, 3.438, 22.205], [2.488, 1.371, 17.807], [7.758, 5.19, 23.305], [3.803, 6.938, 23.69], [5.168, 6.939, 22.215], [3.752, 1.66, 19.514], [3.802, 10.438, 23.696], [4.763, 4.982, 17.886], [7.76, 0.205, 19.298], [2.12, 6.933, 13.591], [9.005, 1.689, 21.723], [5.311, 1.778, 18.09], [1.037, 5.188, 21.922], [5.166, 10.439, 22.217], [3.73, 5.032, 19.621], [8.074, 1.788, 13.558], [4.288, 9.673, 17.59], [6.911, 8.59, 18.279], [3.75, 8.693, 21.734], [7.692, 9.054, 13.578], [2.485, 0.033, 19.903], [4.992, 3.436, 20.093], [5.06, 10.428, 20.049], [6.28, 8.69, 21.921], [5.169, 3.438, 22.214], [0.971, 3.575, 18.34], [10.179, 3.512, 20.104], [6.282, 1.687, 21.928], [7.736, 3.275, 19.248], [10.423, 6.939, 22.203], [3.745, 8.878, 19.584], [9.055, 6.942, 23.673], [6.612, 10.437, 23.739], [7.757, 8.69, 23.306], [9.008, 5.191, 21.72], [3.147, 0.295, 16.206], [1.358, 3.439, 23.741], [9.053, 10.442, 23.683], [3.754, 1.686, 21.734], [2.021, 8.371, 18.797], [0.97, 10.329, 18.495], [2.267, 2.013, 14.635], [7.76, 1.688, 23.31], [10.42, 10.442, 22.208], [3.802, 3.435, 23.69], [6.574, 1.565, 14.948], [9.018, 1.726, 19.648], [6.282, 5.19, 21.92], [6.613, 3.443, 23.736], [1.36, 6.936, 23.736], [4.486, 6.98, 20.011], [9.053, 3.441, 23.676], [0.712, 6.954, 18.256], [3.754, 5.185, 21.734], [6.286, 3.674, 17.837], [1.036, 1.69, 21.925], [6.614, 6.941, 23.734], [10.152, 10.418, 20.13], [3.682, 1.372, 13.226], [10.443, 2.103, 12.352], [5.903, 6.809, 17.997], [5.765, 0.724, 12.976], [10.157, 6.877, 20.088], [1.169, 6.861, 16.355], [2.897, 0.097, 11.105], [5.31, 8.232, 11.774], [6.772, 2.47, 11.546], [6.202, 10.43, 18.023], [10.078, 5.133, 18.052], [10.226, 2.414, 14.897], [2.923, 9.543, 14.59], [6.537, 9.673, 12.132], [1.508, 8.233, 15.029], [2.51, 3.254, 19.631], [1.395, 3.723, 16.431], [9.089, 6.316, 16.173]]}, "structure_after_r2SCAN": {"cell_angstrom": [10.5, 10.5, 29.0], "elements": "O O Si O Si O Si O O O O Si O Si O O Si O O O O O O Si O O O O Si O O O Si Si Si O O Si O O Si O Si O O Si Si O O Si O Si Si O Si Si O O O O O O O O O O O Si O O Si Si O O Hf Hf O O O Hf Hf O O O O Hf Hf O Hf O Hf Hf O O O O O O O Hf Hf O O O O O O O O O Hf Hf O O O Hf Hf O O Hf O Hf O O O O Hf O Hf Hf O Hf Hf O O O O O Hf O Hf O O O Sn O Ag O O O Ag O Ag Sn O O O Sn Sn O O Ag", "tags": "000011001110110101010000001100001000010110110011101011110100011001001010111221221112122122212111212211112111122112121222212221112221122212121221111111111111111111", "positions_angstrom": [[2.664, 7.051, 7.475], [5.564, 3.476, 7.947], [6.219, 0.589, 6.977], [2.446, 10.055, 8.887], [4.258, 4.335, 11.803], [10.001, 10.465, 13.683], [6.163, 3.412, 6.446], [1.375, 8.033, 5.443], [9.94, 8.07, 14.61], [6.72, 6.748, 10.037], [9.569, 8.389, 12.005], [8.824, 4.387, 7.264], [5.267, 5.607, 11.817], [9.7, 1.569, 13.659], [7.292, 1.156, 8.089], [0.453, 6.115, 11.746], [5.41, 6.345, 5.953], [4.084, 7.033, 9.859], [6.736, 7.254, 5.644], [9.37, 10.03, 9.085], [0.376, 8.959, 7.694], [8.032, 5.595, 7.944], [9.531, 3.603, 8.505], [0.558, 3.048, 8.527], [3.46, 4.846, 8.525], [6.916, 9.828, 6.242], [4.601, 3.302, 12.993], [8.867, 1.715, 10.295], [0.179, 8.973, 6.096], [4.008, 6.889, 5.259], [3.392, 2.081, 8.547], [5.607, 4.732, 5.629], [1.622, 5.634, 12.791], [7.649, 8.38, 6.434], [3.836, 6.4, 8.402], [9.908, 4.815, 6.124], [5.872, 1.86, 5.98], [10.452, 1.714, 10.798], [5.21, 6.528, 7.551], [0.863, 8.318, 10.14], [1.205, 3.24, 14.908], [7.77, 8.082, 8.045], [5.357, 6.923, 10.871], [9.268, 6.799, 9.906], [9.162, 8.438, 5.797], [3.307, 0.58, 7.924], [7.95, 6.81, 8.999], [0.665, 0.312, 10.469], [1.161, 4.433, 13.806], [0.934, 4.253, 6.018], [2.762, 4.923, 11.856], [4.21, 3.451, 8.811], [8.158, 0.514, 9.362], [7.049, 0.334, 16.26], [0.574, 9.645, 9.182], [9.287, 9.015, 13.468], [0.987, 2.714, 5.397], [4.577, 3.484, 10.414], [1.383, 4.032, 7.548], [1.86, 5.415, 5.385], [4.829, 0.07, 7.673], [0.877, 2.863, 10.079], [7.021, 10.333, 10.312], [2.594, 0.757, 6.47], [7.766, 3.491, 6.465], [7.37, 5.682, 17.578], [0.278, 0.039, 5.589], [2.464, 6.873, 5.855], [4.618, 1.18, 15.02], [0.528, 1.597, 7.778], [10.334, 7.391, 10.96], [1.073, 1.298, 6.248], [1.261, 9.941, 16.457], [9.826, 8.77, 18.05], [8.676, 5.371, 19.522], [2.447, 8.816, 23.244], [0.977, 8.819, 21.851], [6.643, 3.246, 15.947], [8.948, 8.827, 21.643], [2.449, 1.814, 23.244], [8.52, 8.759, 19.542], [7.6, 6.966, 19.953], [10.324, 1.837, 18.145], [1.302, 10.567, 23.665], [1.884, 5.61, 18.758], [2.448, 5.312, 23.242], [10.365, 3.565, 22.128], [2.409, 1.448, 17.744], [7.702, 5.317, 23.228], [3.746, 7.064, 23.614], [5.111, 7.066, 22.138], [3.662, 1.772, 19.436], [3.745, 10.565, 23.619], [4.743, 5.14, 17.885], [7.674, 0.301, 19.181], [2.108, 6.957, 13.556], [8.948, 1.816, 21.646], [5.231, 1.893, 18.011], [0.98, 5.314, 21.845], [5.109, 10.566, 22.141], [3.584, 5.104, 19.587], [8.122, 1.825, 13.578], [4.186, 9.788, 17.566], [6.783, 8.619, 18.319], [3.694, 8.82, 21.658], [7.676, 9.161, 13.566], [2.382, 0.18, 19.859], [4.902, 3.55, 20.007], [4.979, 10.571, 19.973], [6.223, 8.817, 21.845], [5.112, 3.565, 22.138], [0.859, 3.724, 18.253], [10.081, 3.641, 20.026], [6.226, 1.814, 21.852], [7.699, 3.435, 19.064], [10.367, 7.066, 22.127], [3.603, 9.059, 19.509], [8.998, 7.069, 23.596], [6.555, 10.564, 23.663], [7.7, 8.817, 23.23], [8.951, 5.318, 21.643], [3.024, 0.455, 16.051], [1.301, 3.566, 23.665], [8.997, 10.569, 23.606], [3.698, 1.813, 21.658], [1.879, 8.523, 18.774], [0.894, 10.47, 18.377], [2.313, 2.047, 14.684], [7.703, 1.815, 23.234], [10.363, 10.569, 22.131], [3.746, 3.562, 23.614], [6.582, 1.584, 14.886], [8.937, 1.834, 19.568], [6.226, 5.317, 21.844], [6.556, 3.57, 23.659], [1.304, 7.063, 23.659], [4.425, 7.13, 19.809], [8.996, 3.568, 23.599], [0.63, 7.088, 18.137], [3.697, 5.312, 21.658], [6.193, 3.708, 17.754], [0.979, 1.817, 21.849], [6.557, 7.068, 23.658], [10.056, 10.532, 20.028], [3.736, 1.436, 13.11], [10.47, 2.113, 12.342], [5.857, 6.788, 18.285], [5.836, 0.843, 12.873], [10.086, 7.006, 20.007], [1.285, 6.969, 16.328], [2.909, 0.041, 11.097], [5.33, 8.249, 11.786], [6.866, 2.573, 11.49], [6.088, 10.493, 17.954], [9.952, 5.282, 17.944], [10.282, 2.426, 14.89], [2.89, 9.58, 14.555], [6.529, 9.72, 12.082], [1.479, 8.28, 14.934], [2.415, 3.369, 19.537], [1.394, 3.83, 16.386], [8.813, 6.718, 16.093]]}, "run_times": ["melt and quench of 2 cells with the learned potential PET-MAD, 64 runs (162 atoms): 2,588 to 4,811 s each on 4 vCPUs (AMD EPYC, Intel Xeon).", "r²SCAN relaxation, 127 runs (162 atoms): 123 to 1,212 s each on 16 vCPUs (AMD EPYC, Intel Xeon).", "HSE06 single point, 3 runs (162 atoms): 427 to 565 s each on 16 vCPUs (AMD EPYC)."]}